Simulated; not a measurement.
{"formula": "CrAsS3", "space_group": "Pnma", "property": "refractive index and optical absorption", "method": {"name": "r²SCAN+rVV10 by independent particles, moved to HSE06's gap, without excitons, local fields, phonons or spin–orbit coupling", "program": "dft", "known_error": "We have no test on magnets, and in our tests on 54 other crystals with direct gaps over 1.2 eV, it missed the refractive index measured below the gap by 3% on average."}, "notes": ["In a magnet one shift for all transitions is crude, and those within an ion's own shell, which colour many such crystals, are missing. Local fields would lower the index and the absorption most for light polarised perpendicular to its chains.", "HSE06 can open a false gap in a magnetic chalcogenide, pnictide or intermetallic compound of V, Cr, Fe, Co or Ni that is really a metal, or make a real gap far too wide: in one of our tests three times the measured one.", "The onsets share the error of HSE06's gap. In our tests on 44 magnetic insulators of 3d metals, HSE06 missed the measured gap, mostly an edge of absorption, by 0.7 eV on average, and was usually too wide.", "The remaining notes are on the crystal's structure and ground state.", "Without a U, the gap in r²SCAN+rVV10 of a compound with moments on an open d shell can be several times too narrow.", "r²SCAN+rVV10 can choose the wrong magnetic order, or give one to a crystal that really has none."], "caution": "Some of these results are doubtful; see the notes after them.", "values": {"refractive_index_at_long_wavelengths": 3.07, "electronic_permittivity": 9.4, "refractive_index_at_589_nm": 3.61, "refractive_index_at_589_nm_by_polarisation": {"along a": 3.68, "along b": 3.69, "along c": 3.45}, "birefringence_at_long_wavelengths": 0.136, "birefringence_at_589_nm": 0.236, "abbe_number": null, "onset_of_direct_absorption_at_1_per_μm_eV": 1.98, "onset_above_band_gap_eV": 0.21, "onset_of_direct_absorption_at_10_per_μm_eV": 2.55, "direct_absorption_at_589_nm_per_μm": 3.2, "efficiency_of_an_ideal_solar_cell_0.5_μm_thick_by_direct_absorption_percent": 22.4}, "structure": {"cell": {"a": 8.727, "b": 3.484, "c": 12.791}, "sites": [["Cr", "4c", 0.1461, 0.25, 0.0436], ["As", "4c", 0.05, 0.25, 0.6484], ["S", "4c", 0.006, 0.25, 0.887], ["S", "4c", 0.1729, 0.25, 0.4882], ["S", "4c", 0.2898, 0.25, 0.2061]], "relaxed_in": "r²SCAN+rVV10", "starting_structure": "a calculated one from the Alexandria database"}, "ground_state": {"method": "r²SCAN+rVV10", "program": "dft", "energy_above_hull_meV_per_atom": 2, "magnetic_order": "antiferromagnetic", "kind_of_order_is_decided_in_this_method": false}, "notes_on_the_results": {"notes": ["Every transition is moved up by 0.69 eV, which makes the least direct gap 1.76 eV, as in HSE06. That is also its band gap.", "The transition across r²SCAN+rVV10's least direct gap, at Γ, is weak: its Kane energy 2|p|²/m is 0.17 eV, as a mean over polarisations (0.51 along a, 0.00 along b and 0.00 along c). The first transition at that point whose mean Kane energy is 1 eV or more lies 0.91 eV higher.", "Some polarisation reaches 1 per μm at 1.80 eV, and at 2.07 eV all of them do, a spread of 0.27 eV. By axis, it is first reached at 1.80 eV along a, 2.06 eV along b and 2.07 eV along c.", "Up to 9 eV, the mean ε₂, smoothed by 0.1 eV, has a peak of 13 at 5.3 eV.", "Light of 589 nm lies above the direct gap, so the index there is the real part of a complex one, which we haven't tested and which can change fast with the wavelength. The mean index rises by 0.5182 from 656 to 486 nm, for an Abbe number of 5.0, which doesn't count, since the crystal absorbs at or near those wavelengths.", "Sunlight (AM1.5G) offers 20.7 mA/cm² above the band gap of 1.76 eV, of which a film 500 nm thick on a mirror, with no reflection at its front, absorbs 16.7. With only the radiative loss of a perfect absorber with that gap, a film's efficiency would be 22.4%.", "The remaining notes are on the crystal's structure and ground state.", "Against the structure on which the magnetic orders were first compared, the lowest one's relaxation strains the crystal by up to 2.1% and shifts atoms by up to 0.07 Å."]}, "run_times": {"this_property": ["HSE06 single point with band energies (20 atoms, 24 k-points, bands at 4 k-points, spin-polarised): 69 s on 16 vCPUs (AMD EPYC).", "r²SCAN+rVV10 single point with independent-particle optics (20 atoms, 128 k-points, 64-point k-mesh for the optics, 190 bands, k·p interpolation between the k-points, spin-polarised): 93 s on 16 vCPUs (AMD EPYC).", "r²SCAN+rVV10 single point with independent-particle optics (20 atoms, 128 k-points, 1 k-point for the optics, 48 empty bands, spin-polarised): 2.0 min on 16 vCPUs (AMD EPYC).", "Together these used 75 vCPU-minutes."]}}